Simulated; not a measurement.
{"step": "CH2CH* → C2H2* + H*", "face": "Ir(111)", "about": "Part of a network of reactions for the thermal atomic layer deposition of Ir on itself. The slab was cut from the crystal at rev-vdW-DF2's lattice (a = 3.859 Å), and is 11.1 Å thick, with its lowest 67% of atoms held. In rev-vdW-DF2's tests of this slab with Cl, CO and an adatom, a finer k-mesh than the energies' moved an energy of adsorption by up to 0.02 eV (1.0%), a wider cell (where the site was the same) by 0.05 eV (2.3%), and more held layers by 0.06 eV (2.9%), where the percentages are of those energies' mean size.", "method": "Plane-wave PAW DFT in our DFT code. rev-vdW-DF2 made the structures and vibrations, from starts that learned potentials proposed, and r²SCAN+rVV10, optB88-vdW and RPBE are single points on those structures. optB88-vdW is close kin to rev-vdW-DF2, so their agreement shows little, and RPBE has no dispersion, so it binds large fragments too weakly. A star marks what is adsorbed. Each fragment is alone in its cell on a clean face, where a film that grows is crowded and rough. Energies are electronic, with no zero-point energy unless they say so. The slab is Ir96, with its lowest 64 atoms held, in a cell of 1.03 nm² by 27.5 Å, with a dipole correction. Its k-mesh is 2×2 shifted for structures and 3×3 shifted for energies, which are extrapolated from a Gaussian smearing of 0.2 eV. Each energy had a search for lower electronic states. rev-vdW-DF2's also tested for a magnet, and the other methods have spin only where it found one. Wavenumbers are with the slab held still, so by the reduced mass the stretch of a bond to one of its atoms is too low, by up to about half where that atom is much the lighter. Reactants and products are each at their lowest found, and apart, from runs that aren't among those timed here. Atoms count as bonded within 1.22 times the sum of their covalent radii plus 0.1 Å, and hollows of different stacking aren't told apart.", "search": "The learned potential PET-MAD began 18 scans and 40 guesses with the bonds half made, and refined the lowest, which it also tried at 24 other places. DFT tried 1 of the lowest paths, and a lower one may exist. Moves between sites and conformers are taken to be faster than the step. One calculator jumped between all these structures, which is the likely cause of any warning on its trajectory's energy.", "known_errors": ["Against 15 barriers of small molecules on Ru, Rh, Ir and NiAl, derived from measurements (three are those of functionals that match molecular beams, one of them RPBE), the mean absolute error was 0.41 eV (46% of the mean size) in rev-vdW-DF2, 0.50 (55%) in r²SCAN+rVV10, 0.35 (39%) in optB88-vdW and 0.16 (18%) in RPBE. On average rev-vdW-DF2 put the 7 from the gas 0.56 eV (77%) too low, the 5 splittings on the surface 0.29 eV (31%) too low and the 3 recombinations 0.28 eV (22%) too high. In rev-vdW-DF2, 29 differences between them of over 0.2 eV (0.87 on average) were 58% off, and 86% had the right sign. So rev-vdW-DF2 missed our pass mark (0.2 eV and 25%, with differences under 50% off and 85% right in sign). RPBE met it. Trends between faces are barely tested. No measured case had a halogen, a precursor or a large ligand, or was on Mo or a silicide.", "A random 162 steps were searched again on PET-MAD alone, about three times as hard and from another seed. In rev-vdW-DF2 its top was over 0.1 eV lower (about 14% of a typical barrier) in 24, and that much higher in 11. Only 10 of the lower ones were converged saddles that lead to the products, and those were at most 0.5 eV lower.", "As a test of the program alone, VASP made r²SCAN+rVV10 single points on the same structures for 1099 steps of smaller fragments without spin. Its barriers differed from our DFT code's by a mean 0.004 eV (0.6% of their mean size), and by at most 0.03."], "outcome": "The top is a saddle that was converged on DFT's forces, with a negative curvature along its mode. DFT relaxations from its two sides gave the structures before and after it. Those could stop at 0.05 eV/Å, so either may be a shelf and no true minimum.", "top_above_the_reactants_eV": {"rev-vdW-DF2": 0.32, "r²SCAN+rVV10": 0.21, "optB88-vdW": 0.42, "RPBE": 0.38, "range": "0.21 eV, 63% of their mean size (0.21 eV without RPBE)"}, "reaction_energy_eV": {"rev-vdW-DF2": -0.35, "r²SCAN+rVV10": -0.48, "optB88-vdW": -0.29, "RPBE": -0.29, "range": "0.19 eV, 54% of their mean size (0.19 eV without RPBE)", "signs": "agree"}, "rates": {"about": "By transition-state theory, at kT/h over the highest in free energy of the top and the two sides, with no tunnelling, diffusion or count of equivalent paths. Where two fragments meet, a constant is per site, and is to be multiplied by both coverages. The adsorbate's atoms vibrate harmonically on a rigid slab, with imaginary modes and those under 50 cm⁻¹ raised to that, which understates the entropy of what is loosely bound.", "°C": [200, 300, 400], "forward": {"rev-vdW-DF2_zero_point_change_to_the_top_eV": -0.11, "rev-vdW-DF2_prefactor_over_the_top_at_300_°C_per_s": "7.4e+12", "log10_rate_constant_per_s": {"rev-vdW-DF2": [10.6, 11.1, 11.4], "r²SCAN+rVV10": [11.8, 12.0, 12.2], "optB88-vdW": [9.5, 10.2, 10.6], "RPBE": [10.0, 10.5, 10.9], "range": [2.3, 1.8, 1.6], "range_without_RPBE": [2.3, 1.8, 1.6]}}, "backward": {"rev-vdW-DF2_zero_point_change_to_the_top_eV": -0.01, "rev-vdW-DF2_prefactor_over_the_top_at_300_°C_per_s": "5.0e+12", "log10_rate_constant_per_s": {"rev-vdW-DF2": [5.7, 6.9, 7.8], "r²SCAN+rVV10": [5.4, 6.7, 7.6], "optB88-vdW": [5.3, 6.6, 7.5], "RPBE": [5.7, 6.9, 7.8], "range": [0.4, 0.3, 0.3], "range_without_RPBE": [0.4, 0.3, 0.3]}}}, "in_rev-vdW-DF2": {"apart": {"CH2CH*": "C to 2 Ir; C to 1 Ir", "C2H2*": "C to 2 Ir (×2)", "H*": "H to 1 Ir"}, "along_the_path": {"before": {"eV_against_the_top_on_the_structures_mesh": -0.02, "parting_C3–H4_Å": 1.2, "bonded": "C to 2 Ir (×2); H to 1 Ir"}, "top": {"eV_against_the_top_on_the_structures_mesh": 0.0, "parting_C3–H4_Å": 1.37, "bonded": "C to 2 Ir (×2); H to 1 Ir"}, "after": {"eV_against_the_top_on_the_structures_mesh": -0.51, "parting_C3–H4_Å": 2.71, "bonded": "C to 2 Ir (×2); H to 2 Ir"}}, "at_the_top": {"bonds_to_the_slab_Å": {"C1–Ir(s)": [2.02, 2.21], "C3–Ir(s)": [2.15, 2.18], "H4–Ir(s)": [1.7]}, "own_bonds_Å": {"C1–H2": 1.09, "C1–C3": 1.42, "C3–H4": 1.37, "C3–H5": 1.09}, "bader_charge_e": -0.22, "bader_charges_e": {"C1": -0.21, "H2": 0.08, "C3": -0.22, "H4": 0.04, "H5": 0.09}, "work_function_eV": {"clean": 5.75, "with_it": 5.12}, "d_band_centre_of_the_bonded_atoms_when_clean_eV": -2.13, "largest_move_of_a_slab_atom_Å": 0.13, "wavenumbers_cm-1": "474i 272 279 331 560 594 663 796 918 1057 1160 1221 1846 3028 3043", "structure_Å": "C1 0.00 0.00 1.70; H2 -0.01 -0.75 2.49; C3 -0.75 1.20 1.78; H4 -0.01 2.36 1.79; H5 -1.44 1.44 2.60; Ir(s) -1.56 0.03 0.13; Ir(s) 1.23 -0.01 0.09; Ir(s) -0.20 2.44 0.11"}}, "run_times": ["a search for a fragment's poses with the learned potential PET-MAD (101 atoms): 114 s on 16 vCPUs (AMD EPYC).", "a search for a step's saddles with the learned potential PET-MAD (101 atoms): 623 s on 16 vCPUs (AMD EPYC).", "rev-vdW-DF2 search for a saddle and its ends in our DFT code, with the learned potential PET-MAD choosing the steps (101 atoms): 439 s on 16 vCPUs (AMD EPYC).", "rev-vdW-DF2 relaxation of a slab in our DFT code (96 atoms): 58 s on 16 vCPUs (AMD EPYC).", "rev-vdW-DF2 single point on a slab in our DFT code, with a search for lower electronic states, 3 runs (96 to 101 atoms): 30 to 457 s each on 16 vCPUs (AMD EPYC).", "r²SCAN+rVV10 single point on a slab in our DFT code, with a search for lower electronic states, 2 runs (96 to 101 atoms): 206 to 234 s each on 16 vCPUs (AMD EPYC).", "optB88-vdW single point on a slab in our DFT code, with a search for lower electronic states, 2 runs (96 to 101 atoms): 52 to 68 s each on 16 vCPUs (AMD EPYC).", "RPBE single point on a slab in our DFT code, with a search for lower electronic states, 2 runs (96 to 101 atoms): 39 to 51 s each on 16 vCPUs (AMD EPYC).", "rev-vdW-DF2 force constants of an adsorbate by finite differences in our DFT code (101 atoms): 555 s on 16 vCPUs (AMD EPYC)."]}